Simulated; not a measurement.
{"formula": "Ca3Pd2Au4", "space_group": "C2/m", "property": "Mössbauer parameters", "of": {"nucleus": "197Au"}, "method": {"name": "r²SCAN", "program": "dft", "known_error": "Those of linear gold(I) were 11 to 38% too small, and those of square-planar gold(III) up to 1.9 mm/s off, most of all where the measured one is near zero."}, "notes": ["Spin–orbit coupling is left out, which can move the gradients at and beside Au. In our tests it moved some heavy elements' by next to nothing, and Bi's in Bi₂Se₃ by over half.", "The line was fitted to shifts from −1.47 to +2.45 mm/s, so one outside that range may be further off."], "values": {"sites": {"Au1": {"isomer_shift_mm_per_s": null, "quadrupole_splitting_mm_per_s": 3.7, "Vzz_1e21_V_per_m2": 34.6, "asymmetry": 0.24, "Vzz_axis": "at 88° to its shortest bond (to Au)"}, "Au2": {"isomer_shift_mm_per_s": null, "quadrupole_splitting_mm_per_s": 2.5, "Vzz_1e21_V_per_m2": 23.5, "asymmetry": 0.17, "Vzz_axis": "along a"}}}, "structure": {"cell": {"a": 10.139, "b": 4.584, "c": 8.715, "beta": 100.98}, "sites": [["Ca", "2a", 0, 0, 0], ["Ca", "4i", 0.3849, 0, 0.6206], ["Pd", "4i", 0.2839, 0, 0.2455], ["Au", "4i", 0.0931, 0, 0.6335], ["Au", "4i", 0.2874, 0, 0.9232]], "relaxed_in": "r²SCAN", "starting_structure": "a calculated one from the Alexandria database"}, "ground_state": {"method": "r²SCAN", "program": "dft", "energy_above_hull_meV_per_atom": 76, "magnetic_order": "none"}, "notes_on_the_results": {"notes": ["The parameters are for atoms at rest. Velocities are for the γ ray of 77.3 keV. The splitting has the sign of eQVzz, for the ground level's tabulated quadrupole moment Q of +547 mb (Stone, IAEA, INDC(NDS)-0833, 2021). A site's number counts its element's sites in the structure's order.", "At Au1 the isomer shift comes out as +4.79 mm/s.", "At Au2 the isomer shift comes out as +4.23 mm/s.", "By Löwdin's projections in the DFT code, Au1's d orbitals hold 9.71 electrons, and dxy + dx²−y² − (dxz + dyz)/2 − dz² is −0.02, with z along the axis of Vzz; Au2's d orbitals hold 9.71 electrons, and dxy + dx²−y² − (dxz + dyz)/2 − dz² is −0.02, with z along the axis of Vzz. These counts move charge from anions to cations, so they compare only between sites with like neighbours, and to about 0.03 electron. A positive imbalance makes Vzz more positive, but uneven p orbitals, which aren't counted, often outweigh it.", "The isomer shift is against a source in Pt, from the density at the nucleus by a straight line that is fitted to the measured shifts of 12 sites. It misses those by nearly a fifth of their range, so the shift isn't given as a value."]}, "run_times": {"this_property": ["r²SCAN single point with electric field gradients (9 atoms, 2,160 k-points): 88 s on 16 vCPUs (Intel Xeon).", "r²SCAN single point with electric field gradients on a coarser k-mesh as a check (9 atoms, 1,080 k-points): 2.5 min on 4 vCPUs (Intel Xeon).", "r²SCAN single point (9 atoms, 480 k-points): 15 s on 16 vCPUs (AMD EPYC).", "Together these used 37 vCPU-minutes."]}}